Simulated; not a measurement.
{"step": "CH2C* → CHC* + H*", "face": "Ru(0001)", "about": "Part of a network of reactions for the thermal atomic layer deposition of Ru on itself. The slab was cut from the crystal at rev-vdW-DF2's lattice (a = 2.711, c = 4.276 Å), and is 6.4 Å thick, with its lowest 50% of atoms held. In rev-vdW-DF2's tests of this slab with Cl, CO and an adatom, a finer k-mesh than the energies' moved an energy of adsorption by up to 0.01 eV (0.5%), a wider cell (where the site was the same) by 0.01 eV (0.6%), and more held layers by 0.07 eV (3.3%), where the percentages are of those energies' mean size.", "method": "Plane-wave PAW DFT in our DFT code. rev-vdW-DF2 made the structures and vibrations, from starts that learned potentials proposed, and r²SCAN+rVV10, optB88-vdW and RPBE are single points on those structures. optB88-vdW is close kin to rev-vdW-DF2, so their agreement shows little, and RPBE has no dispersion, so it binds large fragments too weakly. A star marks what is adsorbed. Each fragment is alone in its cell on a clean face, where a film that grows is crowded and rough. Energies are electronic, with no zero-point energy unless they say so. The slab is Ru64, with its lowest 32 atoms held, in a cell of 1.02 nm² by 22.5 Å, with a dipole correction. Its k-mesh is 2×2 shifted for structures and 3×3 shifted for energies, which are extrapolated from a Gaussian smearing of 0.2 eV. Each energy had a search for lower electronic states. rev-vdW-DF2's also tested for a magnet, and the other methods have spin only where it found one. Wavenumbers are with the slab held still, so by the reduced mass the stretch of a bond to one of its atoms is too low, by up to about half where that atom is much the lighter. Reactants and products are each at their lowest found, and apart, from runs that aren't among those timed here. Atoms count as bonded within 1.22 times the sum of their covalent radii plus 0.1 Å, and hollows of different stacking aren't told apart.", "search": "The learned potential PET-MAD began 18 scans and 40 guesses with the bonds half made, and refined the lowest, which it also tried at 24 other places. Another learned potential climbed from 32 copies of the lowest tops. DFT tried 2 of the lowest paths, and a lower one may exist. Moves between sites and conformers are taken to be faster than the step. One calculator jumped between all these structures, which is the likely cause of any warning on its trajectory's energy.", "known_errors": ["Against 15 barriers of small molecules on Ru, Rh, Ir and NiAl, derived from measurements (three are those of functionals that match molecular beams, one of them RPBE), the mean absolute error was 0.41 eV (46% of the mean size) in rev-vdW-DF2, 0.50 (55%) in r²SCAN+rVV10, 0.35 (39%) in optB88-vdW and 0.16 (18%) in RPBE. On average rev-vdW-DF2 put the 7 from the gas 0.56 eV (77%) too low, the 5 splittings on the surface 0.29 eV (31%) too low and the 3 recombinations 0.28 eV (22%) too high. In rev-vdW-DF2, 29 differences between them of over 0.2 eV (0.87 on average) were 58% off, and 86% had the right sign. So rev-vdW-DF2 missed our pass mark (0.2 eV and 25%, with differences under 50% off and 85% right in sign). RPBE met it. Trends between faces are barely tested. No measured case had a halogen, a precursor or a large ligand, or was on Mo or a silicide.", "A random 162 steps were searched again on PET-MAD alone, about three times as hard and from another seed. In rev-vdW-DF2 its top was over 0.1 eV lower (about 14% of a typical barrier) in 24, and that much higher in 11. Only 10 of the lower ones were converged saddles that lead to the products, and those were at most 0.5 eV lower.", "As a test of the program alone, VASP made r²SCAN+rVV10 single points on the same structures for 1099 steps of smaller fragments without spin. Its barriers differed from our DFT code's by a mean 0.004 eV (0.6% of their mean size), and by at most 0.03."], "outcome": "The top is a saddle that was converged on DFT's forces, with a negative curvature along its mode. DFT relaxations from its two sides gave the structures before and after it. Those could stop at 0.05 eV/Å, so either may be a shelf and no true minimum.", "top_above_the_reactants_eV": {"rev-vdW-DF2": 0.81, "r²SCAN+rVV10": 0.77, "optB88-vdW": 0.94, "RPBE": 0.93, "range": "0.17 eV, 20% of their mean size (0.17 eV without RPBE)"}, "reaction_energy_eV": {"rev-vdW-DF2": -0.1, "r²SCAN+rVV10": -0.18, "optB88-vdW": 0.03, "RPBE": 0.05, "range": "0.23 eV, of values near zero (0.21 eV without RPBE)", "signs": "differ, but only by RPBE's"}, "rates": {"about": "By transition-state theory, at kT/h over the highest in free energy of the top and the two sides, with no tunnelling, diffusion or count of equivalent paths. Where two fragments meet, a constant is per site, and is to be multiplied by both coverages. The adsorbate's atoms vibrate harmonically on a rigid slab, with imaginary modes and those under 50 cm⁻¹ raised to that, which understates the entropy of what is loosely bound.", "°C": [200, 300, 400], "forward": {"rev-vdW-DF2_zero_point_change_to_the_top_eV": -0.18, "rev-vdW-DF2_prefactor_over_the_top_at_300_°C_per_s": "9.8e+12", "log10_rate_constant_per_s": {"rev-vdW-DF2": [6.2, 7.5, 8.4], "r²SCAN+rVV10": [6.7, 7.8, 8.7], "optB88-vdW": [4.8, 6.3, 7.4], "RPBE": [4.9, 6.4, 7.4], "range": [1.9, 1.5, 1.3], "range_without_RPBE": [1.9, 1.5, 1.3]}}, "backward": {"rev-vdW-DF2_zero_point_change_to_the_top_eV": -0.03, "rev-vdW-DF2_prefactor_over_the_top_at_300_°C_per_s": "1.3e+13", "log10_rate_constant_per_s": {"rev-vdW-DF2": [3.7, 5.4, 6.6], "r²SCAN+rVV10": [3.3, 5.1, 6.3], "optB88-vdW": [3.7, 5.4, 6.6], "RPBE": [3.9, 5.6, 6.8], "range": [0.6, 0.5, 0.5], "range_without_RPBE": [0.4, 0.3, 0.3]}}}, "in_rev-vdW-DF2": {"apart": {"CH2C*": "C to 3 Ru; C to 1 Ru", "CHC*": "C to 3 Ru (×2)", "H*": "H to 3 Ru"}, "along_the_path": {"before": {"eV_against_the_top_on_the_structures_mesh": -0.82, "parting_C2–H4_Å": 1.09, "bonded": "C to 3 Ru; C to 1 Ru"}, "top": {"eV_against_the_top_on_the_structures_mesh": 0.0, "parting_C2–H4_Å": 1.48, "bonded": "C to 3 Ru; C to 2 Ru; H to 1 Ru"}, "after": {"eV_against_the_top_on_the_structures_mesh": -0.79, "parting_C2–H4_Å": 2.88, "bonded": "C to 3 Ru (×2); H to 3 Ru"}}, "at_the_top": {"bonds_to_the_slab_Å": {"C1–Ru(s)": [1.94, 2.1, 2.1], "C2–Ru(s)": [2.19, 2.27], "H4–Ru(s)": [1.79]}, "own_bonds_Å": {"C1–C2": 1.39, "C2–H3": 1.09}, "bader_charge_e": -0.71, "bader_charges_e": {"C1": -0.49, "C2": -0.29, "H3": 0.12, "H4": -0.06}, "work_function_eV": {"clean": 5.3, "with_it": 4.98}, "d_band_centre_of_the_bonded_atoms_when_clean_eV": -1.46, "largest_move_of_a_slab_atom_Å": 0.12, "wavenumbers_cm-1": "809i 237 243 353 436 479 616 762 978 1284 1464 3084", "structure_Å": "C1 0.00 0.00 1.28; C2 -1.10 0.69 1.75; H3 -1.38 0.95 2.77; H4 -2.41 0.14 1.35; Ru(s) -1.55 -0.78 0.08; Ru(s) 1.31 -0.77 0.07; Ru(s) -0.14 1.71 0.07"}}, "run_times": ["a search for a fragment's poses with the learned potential PET-MAD (68 atoms): 95 s on 16 vCPUs (AMD EPYC).", "a search for a step's saddles with the learned potential PET-MAD (68 atoms): 548 s on 16 vCPUs (AMD EPYC).", "rev-vdW-DF2 search for a saddle and its ends in our DFT code, with the learned potential PET-MAD choosing the steps (68 atoms): 470 s on 16 vCPUs (AMD EPYC).", "rev-vdW-DF2 relaxation of a slab in our DFT code (64 atoms): 29 s on 16 vCPUs (AMD EPYC).", "rev-vdW-DF2 single point on a slab in our DFT code, with a search for lower electronic states, 3 runs (64 to 68 atoms): 16 to 329 s each on 16 vCPUs (AMD EPYC).", "r²SCAN+rVV10 single point on a slab in our DFT code, with a search for lower electronic states, 2 runs (64 to 68 atoms): 109 to 130 s each on 16 vCPUs (AMD EPYC).", "optB88-vdW single point on a slab in our DFT code, with a search for lower electronic states, 2 runs (64 to 68 atoms): 32 to 44 s each on 16 vCPUs (AMD EPYC).", "RPBE single point on a slab in our DFT code, with a search for lower electronic states, 2 runs (64 to 68 atoms): 24 to 55 s each on 16 vCPUs (AMD EPYC).", "searches for saddles and their ends with a learned potential, and not DFT (68 atoms): 17 s on one shared H100.", "rev-vdW-DF2 force constants of an adsorbate by finite differences in our DFT code (68 atoms): 267 s on 16 vCPUs (AMD EPYC)."]}